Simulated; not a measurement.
{"what": "The least recoil energy that knocks MoH off a surface, as in sputtering and in the ion step of plasma atomic layer etching", "surface": "bare Mo(110), then modified (added H: 12 in the cell, or 14.3 per nm²)", "kick": "It's given to the group MoH, led by its Mo, with ligands that it shared with its neighbours, along the outward normal.", "series": "Other records change the material, its ending, the modifier, its coverage, the kicked atoms or the angle.", "method": "Born–Oppenheimer molecular dynamics in plane-wave PAW DFT, with r²SCAN in VASP, a cutoff of 400 eV and no dipole correction. It has a shifted 2×2 mesh, Gaussian smearing of 0.2 eV, whose free energy it follows, and the PAW files H and Mo.", "search": "The kicked atoms are given one common velocity, and the rest start still, at 0 K. Velocity Verlet moves them on VASP's forces, with no thermostat and a time step that keeps each move under about 0.1 Å. As bonds stretch, the electrons are solved again from spin-polarised starts, and a lower state is taken. A trial near the threshold then goes back to about where that state became the lower. The energy that it still gains is added to the outward motion of the kicked atoms and their ligands. A trial ends once the leading atom has turned back, or has come clear, with whatever it carries, by 2.5 Å more than the covalent radii's sum and at least 4 Å, or by 0.8 Å less once it's over the whole slab and pulled by under 0.2 eV/Å. One that does neither in 1.6 ps or 700 steps, or that nears the slab's next image, counts as not leaving. One that is clear counts as leaving if it has energy to spare. That is its kinetic energy along the normal, less the binding that remains and the numerical drift of the total energy, of which a hot molecule, or one with atoms that weren't kicked, is charged only its rise's share. The binding comes from the slab and the fragment calculated apart, each neutral and as it stands. Kicks are tried until one that takes it off and one that doesn't lie within 6%. That assumes that a stronger kick never does less, which can fail where the atom runs into others or can take them with it. Where that seemed likely, a weaker kick was tried too.", "limits": "This is one site and one direction, and counts only the first flight. What leaves is taken to be neutral, and the electrons stay in their lowest state that was found. Their total spin is free to change, which a real flight may be too quick for, and would then cost more. There are no vibrations, which would spread the threshold, and no spin–orbit coupling, which would lower it for a heavy open-shell atom. It isn't the ion energy at which sputtering begins, since an ion passes on only part of its energy, and that has to be turned outwards.", "check_against_measurements": "Three thresholds in r²SCAN were checked against electron-beam damage. A threshold's largest part is the energy to free an atom, which was checked by 24 elements' cohesive energies, without zero-point or spin–orbit terms. In r²SCAN those are a mean of 0.36 eV (6%) off, and the differences between elements 0.51 eV (25%), of which 94% have the right sign. The three thresholds meet the marks that were set beforehand, but those differences miss theirs, of 20%, so a comparison between elemental solids is rough. Mo's own cohesive energy is 5.70 eV, 16.5% under the measured one (Kittel, 2005). Its bonds to other elements weren't checked.", "slab": "Mo₆₀H₁₂, over 84 Å². The slab was cut from the bulk crystal, with 5 atomic layers. The lowest 2 are held at the bulk's places. The modified layer is the lowest, in r²SCAN+rVV10 in our DFT code, of those that learned potentials proposed after 23,918 trial structures. A plasma leaves a layer that is less ordered, and often thicker. Its lattice is r²SCAN+rVV10's, from our DFT code. Its free atoms were relaxed in r²SCAN in VASP, to a largest force of 0.02 eV/Å.", "threshold_in_r²SCAN": {"eV": 8.21, "between_eV": [7.987, 8.426], "found": "as the middle of those two kicks, to within 2.7%", "the_Mo_leaves_just_above_it_as": "Mo"}, "the_kicked_atoms": {"about": "In r²SCAN, before the kick. Bonds are judged by distance, up to 1.25 times the covalent radii's sum, but none is counted between a compound's cations, and only one for an H on a non-metal. Bader's charges scatter by about 0.1 e between like atoms.", "kicked_mass_Da": 97.0, "depth_of_the_Mo_under_the_highest_atom_Å": 1.08, "bonds_to_the_rest_Å": {"Mo–Mo": [2.68, 2.68, 2.72, 2.72, 2.72, 2.72, 3.08, 3.14, 3.14, 3.14], "Mo–H": [2.01, 2.02], "H–Mo": [2.01, 2.02]}, "bonds_within_the_group_Å": {"Mo–H": [1.91]}, "in_the_way": "Going straight, a kicked Mo would pass 1.70 Å from H 36. They're 2.01 Å apart at rest, and their covalent radii sum to 1.85.", "Bader_charges_e": {"the_kicked_Mo": 0.36, "the_whole_group": -0.05, "mean_of_the_atoms_that_hold_it": {"H": -0.41, "Mo": 0.24}}}, "frozen_removal_energy": {"about": "The energy to take the kicked atoms far away with every atom frozen, theirs and the slab's, as single points on the r²SCAN structure. The slab and the free atoms are each neutral, and each the lowest that a few starting spins led to. The other methods start from r²SCAN's electronic states, and only rVV10 has long-range dispersion. Nothing relaxes, so it's more than a desorption energy.", "eV": {"r²SCAN": 8.5, "r²SCAN+rVV10": 8.94, "PBEsol": 10.07, "RPBE": 7.85}, "the_methods": "agree that it costs energy", "spread_eV": 2.22, "spread_%_of_r²SCAN's": 26.1, "moments_in_r²SCAN_μB": {"free MoH": 5, "the slab that is left": 0.0}}, "trials_in_r²SCAN": [{"kick_eV": 7.987, "outcome": "the Mo turned back", "kicked_atoms_that_the_Mo_left_behind": ["H"], "after_fs": 358, "steps_calculated": 165, "highest_rise_of_the_group's_centre_Å": 3.88, "gained_by_changes_of_spin_state_eV": 0.01, "drift_of_the_total_energy_%_of_the_kick": 0.0}, {"kick_eV": 8.426, "outcome": "Mo leaves", "kicked_atoms_that_the_Mo_left_behind": ["H"], "after_fs": 243, "steps_calculated": 113, "highest_rise_of_the_group's_centre_Å": 4.42, "kinetic_energy_along_the_normal_eV": 0.26, "binding_that_remains_eV": 0.16, "spare_eV": 0.1, "gained_by_changes_of_spin_state_eV": 0.02, "drift_of_the_total_energy_%_of_the_kick": 0.0}, {"kick_eV": 12.2, "outcome": "Mo leaves", "kicked_atoms_that_the_Mo_left_behind": ["H"], "after_fs": 126, "steps_calculated": 65, "highest_rise_of_the_group's_centre_Å": 4.57, "kinetic_energy_along_the_normal_eV": 4.15, "binding_that_remains_eV": 0.15, "spare_eV": 3.98, "gained_by_changes_of_spin_state_eV": 0.03, "drift_of_the_total_energy_%_of_the_kick": 0.1}], "the_slowest_flight_that_left": {"about": "In r²SCAN, after the kick of 8.426 eV. The rise, the kinetic energy and the pull are along the normal, for the centre of mass of the kicked atoms with any ligands that hung on them, less any that have broken away. Their moment is that within the PAW spheres, which hold only part of it.", "columns": ["fs", "rise_Å", "kinetic_energy_eV", "the_cell's_potential_energy_eV", "pull_back_eV_per_Å", "moment_μB"], "rows": [[13.99, 0.56, 7.14, 1.1, 3.37, 0.0], [27.19, 1.03, 5.75, 2.31, 2.6, 2.09], [42.0, 1.5, 4.78, 3.39, 2.09, 2.68], [60.69, 2.04, 3.4, 4.69, 2.58, 3.55], [80.46, 2.5, 2.23, 5.79, 2.44, 3.82], [109.06, 3.03, 1.34, 6.9, 1.8, 4.24], [144.26, 3.51, 0.68, 7.44, 1.33, 4.43], [194.8, 4.0, 0.38, 7.63, 0.18, 4.52]], "hardest_pull_eV_per_Å": 3.37, "at_a_rise_of_Å": 0.56, "as_Mo_comes_clear": {"angle_from_the_normal_deg": 27, "kinetic_energy_of_its_sideways_motion_eV": 0.07, "kinetic_energy_of_the_slab_eV": 0.4, "largest_move_of_an_atom_of_the_slab_Å": 0.64}}, "tests_of_the_method": {"The frozen removal energy in r²SCAN on a shifted 4×4 mesh": {"eV": 8.44, "difference_eV": -0.06, "difference_%": -0.8}}, "structure": {"about": "In Å, with atoms counted from 0.", "cell": [[10.428, 0.0, 0.0], [-3.792, 8.044, 0.0], [0.0, 0.0, 23.9]], "symbols": ["Mo", "Mo", "Mo", "Mo", "Mo", "Mo", "Mo", "Mo", "Mo", "Mo", "Mo", "Mo", "Mo", "Mo", "Mo", "Mo", "Mo", "Mo", "Mo", "Mo", "Mo", "Mo", "Mo", "Mo", "Mo", "Mo", "Mo", "Mo", "Mo", "Mo", "Mo", "Mo", "Mo", "Mo", "Mo", "Mo", "H", "H", "H", "H", "Mo", "Mo", "Mo", "Mo", "Mo", "Mo", "Mo", "Mo", "Mo", "Mo", "Mo", "Mo", "H", "H", "H", "H", "Mo", "Mo", "Mo", "Mo", "Mo", "Mo", "Mo", "Mo", "Mo", "Mo", "Mo", "Mo", "H", "H", "H", "H"], "positions": [[-0.474, 4.692, 2.0], [0.0, 7.373, 2.0], [1.422, 0.67, 2.0], [1.896, 3.352, 2.0], [2.37, 6.033, 2.0], [4.266, 2.011, 2.0], [4.74, 4.692, 2.0], [5.214, 7.373, 2.0], [6.636, 0.67, 2.0], [7.11, 3.352, 2.0], [-2.844, 6.033, 2.0], [-0.948, 2.011, 2.0], [0.948, 5.362, 4.223], [5.214, 0.0, 4.223], [2.844, 1.341, 4.223], [3.318, 4.022, 4.223], [3.792, 6.703, 4.223], [5.688, 2.681, 4.223], [6.162, 5.362, 4.223], [0.0, 0.0, 4.223], [8.058, 1.341, 4.223], [-1.896, 4.022, 4.223], [-1.422, 6.703, 4.223], [0.474, 2.681, 4.223], [2.37, 6.033, 6.45], [6.636, 0.67, 6.45], [4.266, 2.011, 6.45], [4.74, 4.692, 6.45], [3.786, 6.716, 8.683], [8.052, 1.354, 8.683], [5.682, 2.694, 8.683], [6.156, 5.375, 8.683], [5.185, 7.427, 10.855], [-0.976, 2.065, 10.855], [7.081, 3.405, 10.855], [-2.872, 6.086, 10.855], [4.046, 6.169, 11.936], [-3.537, 7.509, 11.936], [-4.011, 4.828, 11.936], [4.52, 8.85, 11.936], [7.11, 3.351, 6.45], [11.375, -2.011, 6.45], [9.006, -0.67, 6.45], [9.48, 2.011, 6.45], [8.526, 4.035, 8.683], [12.792, -1.328, 8.683], [10.422, 0.013, 8.683], [10.896, 2.694, 8.683], [9.925, 4.746, 10.855], [3.763, -0.617, 10.855], [11.821, 0.724, 10.855], [1.867, 3.405, 10.855], [8.786, 3.487, 11.936], [1.202, 4.828, 11.936], [0.728, 2.147, 11.936], [9.26, 6.169, 11.936], [8.058, 8.714, 6.45], [12.323, 3.351, 6.45], [9.954, 4.692, 6.45], [10.427, 7.373, 6.45], [9.474, 9.397, 8.682], [13.74, 4.035, 8.683], [11.37, 5.375, 8.683], [11.844, 8.057, 8.683], [10.873, 10.108, 10.855], [4.711, 4.746, 10.855], [12.769, 6.086, 10.855], [2.815, 8.768, 10.855], [9.734, 8.85, 11.936], [2.15, 10.191, 11.936], [1.676, 7.509, 11.936], [10.208, 11.531, 11.936]], "held_atoms": [0, 1, 2, 3, 4, 5, 6, 7, 8, 9, 10, 11, 12, 13, 14, 15, 16, 17, 18, 19, 20, 21, 22, 23], "kicked_atoms": [32, 39], "direction_of_the_kick": [0, 0, 1], "moves_of_over_0.2_Å_by_the_end_of_the_trial_at_8.426_eV": {"Mo 32": [0.29, -0.6, 4.42], "H 36": [-0.19, 0.03, -0.09], "H 37": [0.14, 0.14, -0.05], "H 39": [0.07, -0.18, -0.61]}}, "run_times": ["r²SCAN relaxation in VASP (72 atoms): 778 s on 32 vCPUs (AMD EPYC).", "single point in VASP (r²SCAN), 6 runs (70 to 72 atoms): 227 to 896 s each on 32 vCPUs (AMD EPYC, Intel Xeon).", "single points of a free atom or molecule in VASP, in several spin states (r²SCAN), 2 runs (1 to 2 atoms): 260 to 352 s each on 16 vCPUs (AMD EPYC).", "a leg of a r²SCAN trajectory in VASP, 10 runs (72 atoms): 2,691 to 5,244 s each on 32 vCPUs (AMD EPYC, Intel Xeon).", "single points in VASP (r²SCAN, r²SCAN+rVV10, PBEsol, RPBE), 2 runs (70 to 72 atoms): 350 to 638 s each on 32 vCPUs (Intel Xeon).", "single points of a free atom or molecule in VASP, in several spin states (r²SCAN, r²SCAN+rVV10, PBEsol, RPBE) (2 atoms): 266 s on 16 vCPUs (AMD EPYC).", "r²SCAN single point in VASP, with Bader's charges by critic2 (72 atoms): 162 s on 32 vCPUs (AMD EPYC)."]}